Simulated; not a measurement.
{"formula": "Y2CuIn", "space_group": "P4/mmm", "property": "relaxed structure and formation energy", "method": {"name": "r²SCAN", "program": "dft", "known_error": "On alloys and other crystals with few anions or none in our tests, it missed measured formation enthalpies by 0.05 eV per atom and volumes by 1.5% on average. Its competing phases and elements may have used any of our builds. Put on one zero, their energies agreed within 0.13 meV per atom in nine of ten, but about one magnetic run in fifty ended in another state."}, "notes": ["The hull is built from a list of measured and predicted phases of these elements, in the same method. Most of those were relaxed by a learned potential and then loosely by DFT, which in a few left the potential's cell as it was.", "In our tests the cohesive energies of 22 transition metals missed by 0.4 eV per atom on average, and a compound carries its elements' errors in proportion.", "The states at the Fermi level are averaged over about 0.1 eV.", "The formation energy is relative to hcp Y (ferromagnetic in r²SCAN, unlike the real metal; the moments lower that metal by about 40 meV per Y atom), fcc Cu and tetragonal In.", "Our list of phases has no other structure of this formula, so none was compared."], "structure": {"cell": {"a": 3.544, "c": 7.546}, "sites": [["Y", "2g", 0, 0, 0.2232], ["Cu", "1c", 0.5, 0.5, 0], ["In", "1d", 0.5, 0.5, 0.5]], "relaxed_in": "r²SCAN", "before_relaxation": {"source": "a guess, made by putting other elements into a known structure and scaling its cell", "space_group": "P4/mmm", "cell": {"a": 3.561, "c": 7.545}, "sites": [["Y", "2g", 0, 0, 0.2499], ["Cu", "1c", 0.5, 0.5, 0], ["In", "1d", 0.5, 0.5, 0.5]]}}, "values": {"formation_energy_eV_per_atom": -0.422, "energy_above_hull_meV_per_atom": 46, "cohesive_energy_eV_per_atom": 4.06, "band_gap_eV": 0.0, "states_at_fermi_level_per_eV_per_atom": 0.6, "unenhanced_sommerfeld_coefficient_mJ_per_K2_per_mol_of_atoms": 1.43, "density_g_per_cm3": 6.24, "volume_Å3_per_atom": 23.7, "magnetic_order": "none", "dimensions_of_bonding": 3, "is_polar": false, "nearest_neighbours_Å": {"Y–Cu": 3.02, "Y–In": 3.26}, "neighbours": {"Y": "4 Cu at 3.02 Å, 4 In at 3.26 Å and 5 Y (1 at 3.37 and 4 at 3.54 Å)", "Cu": "8 Y at 3.02 Å [cube]", "In": "8 Y at 3.26 Å and 4 In at 3.54 Å"}, "shortest_distances_of_other_pairs_Å": {"Cu–Cu": 3.54, "Cu–In": 3.77}, "lowest_mixture_of_other_formulas": [{"formula": "Y3In2", "space_group": "I4/mcm", "share_of_atoms": 0.417, "formation_energy_eV_per_atom": -0.592, "structure_is_by_analogy": true}, {"formula": "Y2Cu2In", "space_group": "P4/mbm", "share_of_atoms": 0.417, "formation_energy_eV_per_atom": -0.433, "structure_is_from": "the Materials Project"}, {"formula": "YCu", "space_group": "Pnma", "share_of_atoms": 0.167, "formation_energy_eV_per_atom": -0.242, "structure_is_from": "the Materials Project"}], "energy_above_that_mixture_meV_per_atom": 46}, "notes_on_the_results": {"notes": ["DFT reaches this structure both by itself and after a learned potential has taken the relaxation's first steps. No distortion of lower symmetry was looked for, except any that an order of spins or orbitals brings, so the crystal may be unstable against one.", "The relaxed crystal is itself among the listed phases, one from Alexandria.", "No lower state came from starting with parallel or opposed spins."]}, "run_times": {"relaxation_and_ground_state": ["The learned potential PET-MAD, first guess at the structure, which DFT may not use (4 atoms): 12 s on 4 vCPUs (AMD EPYC).", "r²SCAN single point, 13 runs: from 5 s (4 atoms, 400 k-points, light settings) to 13 s (8 atoms, 196 k-points, spin-polarised, light settings) on 4 vCPUs (AMD EPYC), summing to 2.1 min.", "r²SCAN relaxation, 2 runs (4 atoms, 4 steps): 8 s (144 k-points) and 13 s (384 k-points) on 4 vCPUs (AMD EPYC).", "r²SCAN relaxation (4 atoms, 2,250 k-points, 4 steps): 12 s on 16 vCPUs (AMD EPYC).", "r²SCAN single point with band energies (4 atoms, 486 k-points, bands at 214 k-points): 15 s on 4 vCPUs (AMD EPYC).", "Together these used 15 vCPU-minutes."]}}